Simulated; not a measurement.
{"formula": "RuSn6Bi2", "space_group": "P-62m", "property": "relaxed structure and formation energy", "method": {"name": "r²SCAN+rVV10", "program": "our DFT code"}, "notes": ["A learned potential took the relaxation's first steps, and DFT finished it. No distortion of lower symmetry was looked for, except any that an order of spins or orbitals brings, so the crystal may be unstable against one.", "The values with spin–orbit coupling rest on a further run, with no atom moved. All the others leave it out. In our tests on six compounds, our DFT code and VASP differed by 0.01 eV per atom on average in the coupling's effect on the formation energy.", "The hull is built from a list of measured and predicted phases of these elements, in the same method. Most of those were relaxed by a learned potential and then loosely by DFT, which in a few left the potential's cell as it was.", "In our tests the cohesive energies of 22 transition metals missed by 0.4 eV per atom on average, and a compound carries its elements' errors in proportion.", "Without spin–orbit coupling, which lowers free atoms of Tl, Pb, Bi and Po, the cohesive energy is too high.", "The states at the Fermi level are averaged over about 0.1 eV.", "A label such as Sn1 counts that element's sites, in the structure's order.", "The formation energy is relative to hcp Ru, grey Sn and rhombohedral Bi.", "Our list of phases has no other structure of this formula, so none was compared."], "values": {"formation_energy_eV_per_atom": 0.042, "energy_above_hull_meV_per_atom": 119, "cohesive_energy_eV_per_atom": 3.58, "band_gap_eV": 0.0, "states_at_fermi_level_per_eV_per_atom": 0.48, "unenhanced_sommerfeld_coefficient_mJ_per_K2_per_mol_of_atoms": 1.14, "density_g_per_cm3": 8.63, "volume_Å3_per_atom": 26.33, "magnetic_order": "none", "formation_energy_with_spin_orbit_eV_per_atom": 0.054, "band_gap_with_spin_orbit_eV": 0.0, "states_at_fermi_level_with_spin_orbit_per_eV_per_atom": 0.5, "dimensions_of_bonding": 3, "is_polar": false, "nearest_neighbours_Å": {"Ru–Sn": 2.79, "Sn–Bi": 3.21}, "neighbours": {"Ru": "9 Sn (6 at 2.79 and 3 at 2.81 Å) [tricapped trigonal prism]", "Sn1": "1 Ru at 2.81 Å, 4 Sn at 3.24 Å and 4 Bi at 3.37 Å", "Sn2": "2 Ru at 2.79 Å (96° apart), 2 Bi at 3.21 Å and 6 Sn (2 at 3.22 and 4 at 3.24 Å)", "Bi": "9 Sn (3 at 3.21 and 6 at 3.37 Å)"}, "lowest_mixture_of_other_formulas": [{"formula": "Sn", "share_of_atoms": 0.407}, {"formula": "Ru3Sn7", "space_group": "Im-3m", "share_of_atoms": 0.37, "formation_energy_eV_per_atom": -0.207, "structure_is_from": "the Materials Project"}, {"formula": "Bi", "share_of_atoms": 0.222}], "energy_above_that_mixture_meV_per_atom": 119}, "structure": {"cell": {"a": 8.112, "c": 4.158}, "sites": [["Ru", "1a", 0, 0, 0], ["Sn", "3f", 0.3468, 0, 0], ["Sn", "3g", 0.7706, 0, 0.5], ["Bi", "2d", "1/3", "2/3", 0.5]], "relaxed_in": "r²SCAN+rVV10", "before_relaxation": {"source": "a calculated one from the Alexandria database", "space_group": "P-62m", "cell": {"a": 8.239, "c": 4.161}, "sites": [["Ru", "1a", 0, 0, 0], ["Sn", "3f", 0.3475, 0, 0], ["Sn", "3g", 0.7692, 0, 0.5], ["Bi", "2d", "1/3", "2/3", 0.5]]}}, "notes_on_the_results": {"notes": ["No lower state came from starting with parallel or opposed spins."], "on_the_method": {"known_error": "On compounds with a large volume per atom in our tests, it missed measured formation enthalpies by 0.06 eV per atom and volumes by 1.7% on average. Its competing phases and elements may have used any of our builds. Put on one zero, their energies agreed within 0.13 meV per atom in nine of ten, but about one magnetic run in fifty ended in another state."}}, "run_times": {"relaxation_and_ground_state": ["The learned potential PET-MAD, first guess at the structure, which DFT may not use (9 atoms): 11 s on 4 vCPUs (AMD EPYC).", "Our DFT code, r²SCAN+rVV10 single point, 8 runs (9 atoms): from 12 s (54 k-points, spin-polarised) to 26 s (225 k-points, spin-polarised, light settings) on 4 vCPUs, summing to 2.2 min.", "Our DFT code, r²SCAN+rVV10 single point, 3 runs (18 atoms, spin-polarised, light settings): from 7 s (5×5×5 k-mesh) to 33 s (180 k-points) on 16 vCPUs, summing to 58 s.", "Our DFT code, r²SCAN+rVV10 relaxation (9 atoms, 225 k-points, 6 steps): 19 s on 16 vCPUs (Intel Xeon).", "Our DFT code, r²SCAN+rVV10 single point with band energies (9 atoms, 250 k-points, bands at 98 k-points): 15 s on 16 vCPUs (AMD EPYC).", "Our DFT code, r²SCAN+rVV10 single point with density of states (9 atoms, 112 k-points, 896-point k-mesh for the density of states): 8 s on 16 vCPUs (AMD EPYC).", "Our DFT code, r²SCAN+rVV10+SOC single point with density of states (9 atoms, 112 k-points, 896-point k-mesh for the density of states): 21 s on 16 vCPUs (AMD EPYC).", "Together these used 42 vCPU-minutes."]}}